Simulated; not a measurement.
{"molecule": "PtOCl", "what": "The cross section and rate for the ionisation of chlorooxoplatinum by electrons, with its polarisability, in the gas", "formula": "ClOPt", "about": "Each species is calculated as one molecule in vacuum, in its lowest form found. Molecules are chosen to fill series, and some have never been made.", "series": ["The ions of MOCl, in the gas", "The ions of Pt(O)X, in the gas", "The ions of PtOClₙ, in the gas"], "method": {"structure": "The lowest form found of the neutral, a doublet, from starts that the learned potential OrbMol-v2 proposed. It was relaxed in ωB97X-D3(BJ), in PySCF.", "cross_section": "The binary-encounter-Bethe (BEB) model of Kim and Rudd (Phys. Rev. A 50, 3954), a formula with no fitted constant, on the binding and kinetic energies of Hartree–Fock orbitals from PySCF 2.15.1. Those are in def2-TZVP. The level with the largest share (80%) of the orbital that ωB97X-D3(BJ)'s ion lacks is moved to ωB97M-V's vertical ionisation energy, as is any that lies above that, and the others keep Hartree–Fock's energies, which are often too deep. The rates depend strongly on those levels, so they're rougher than the peak. It's the total over all the ions that a collision gives, but leaves out excitation followed by autoionisation. Orbitals of like energies are listed together. Atoms beyond Ne have that basis uncontracted, and SBKJC core potentials, after Huo and Kim (Chem. Phys. Lett. 319, 576). Ionisation from those cores is left out.", "on_G₀W₀'s_levels": "The same sum, on ωB97X-D3(BJ)'s orbitals in that basis, with their binding energies from PySCF's G₀W₀ (density-fitted, by analytic continuation), and with no level moved. Each estimates a band of the photoelectron spectrum, without spin–orbit coupling, though beyond about 20 eV a real band often breaks up into satellites. Levels that DFT puts deeper than 40 eV only keep DFT's energies, and are marked so. A level's make-up is Löwdin's, in the free atoms' orbitals. Each spin has levels of its own, which only roughly stand for the ion's multiplets.", "dipole_and_polarisability": "ωB97M-V without its VV10 term, in PySCF, with all electrons in x2c-TZVPPall and diffuse functions. The polarisability is the electronic part alone, from the dipole in small static fields."}, "checks_against_measurements": ["On 1 measured peak cross section of a transition metal's compound, BEB on Hartree–Fock's levels is off by 0.30 Å² (2.0%), but that is too few to judge. BEB on G₀W₀'s levels is off by 9.7%.", "The rates, and the cross sections away from the peak, aren't checked.", "On 23 measured first photoelectron bands of transition metals' compounds (mostly closed shells), G₀W₀ is off by a mean of 0.25 eV (2.6%) and at most 0.7 eV, which passes the limit of 5% that was set beforehand. Their deeper levels aren't checked.", "On 16 measured polarisabilities (of hydrides, halides, three metallocenes and OsO4), ωB97M-V is off by a mean of 0.31 Å³ (3.6%), which passes the limit of 6% that was set beforehand, as do its trends. It had no case like this one, so this counts as unchecked."], "doubts": ["Some of these results are doubtful; see the notes after them."], "vertical_ionisation_energy_eV": {"ωB97M-V": 10.54, "PBE0-D3(BJ)": 10.46, "r²SCAN-D4": 10.46, "B2GP-PLYP-D3(BJ)": 10.74, "CCSD(T)": 10.63}, "Hartree–Fock_orbitals_[binding_eV,kinetic_eV,electrons]": [[11.4, 41.0, 2, "moved to the ionisation energy"], [11.5, 42.5, 1], [11.6, 33.1, 1], [11.9, 37.7, 1], [12.8, 30.4, 1], [13.3, 39.0, 1], [13.8, 62.8, 3], [14.2, 58.5, 1], [14.6, 47.3, 1], [15.0, 54.3, 1], [15.3, 50.4, 1], [15.9, 44.5, 1], [18.8, 62.8, 1], [19.6, 65.9, 1], [20.6, 65.5, 2], [29.2, 16.7, 2], [33.6, 76.6, 1], [39.6, 87.1, 1], [73.1, 64.0, 4], [74.0, 63.7, 2], [123.4, 49.1, 2], [563.2, 794.6, 2]], "BEB_cross_section_Å²": {"12 eV": 0.185, "15 eV": 1.1, "20 eV": 3.12, "30 eV": 6.04, "50 eV": 8.58, "70 eV": 9.24, "100 eV": 9.2, "200 eV": 7.61, "500 eV": 4.63, "1000 eV": 2.85}, "its_peak": {"eV": 82, "Å²": 9.31}, "BEB_rate_coefficient_for_Maxwellian_electrons_m³_per_s": {"kT = 2 eV": {"value": 1.6e-16, "with_the_methods'_highest_and_lowest_ionisation_energies": [1.5e-16, 1.6e-16]}, "kT = 3 eV": {"value": 1.5e-15, "with_the_methods'_highest_and_lowest_ionisation_energies": [1.5e-15, 1.5e-15]}, "kT = 5 eV": {"value": 1.1e-14, "with_the_methods'_highest_and_lowest_ionisation_energies": [1.1e-14, 1.1e-14]}, "kT = 10 eV": {"value": 6e-14, "with_the_methods'_highest_and_lowest_ionisation_energies": [6e-14, 6e-14]}}, "on_G₀W₀'s_levels": {"G₀W₀_levels_[binding_eV,kinetic_eV,electrons,make-up]": [[10.5, 45.4, 1, "33% Pt 5d, 32% Pt 6s"], [10.5, 59.7, 1, "40% Pt 5d, 39% Cl 3p"], [10.7, 49.3, 1, "39% Pt 5d, 31% Pt 6s"], [11.4, 43.2, 1, "54% Cl 3p, 35% Pt 5d"], [11.7, 49.4, 2, "52% Pt 5d, 37% Cl 3p"], [11.9, 62.6, 1, "76% Pt 5d"], [12.6, 52.5, 1, "67% Pt 5d, 23% Cl 3p"], [12.8, 44.3, 1, "49% Cl 3p, 38% Pt 5d"], [12.9, 37.1, 1, "68% Cl 3p, 24% O 2p"], [13.1, 48.0, 1, "45% Pt 5d, 29% Cl 3p"], [13.3, 43.2, 1, "48% Cl 3p, 35% Pt 5d"], [13.6, 43.5, 1, "51% Cl 3p, 28% O 2p"], [14.2, 49.1, 1, "53% Pt 5d, 29% O 2p"], [15.1, 50.8, 1, "48% Pt 5d, 27% O 2p"], [15.8, 59.5, 2, "50% O 2p, 44% Pt 5d"], [16.3, 57.6, 1, "37% O 2p, 33% Pt 5d"], [16.6, 56.8, 1, "37% O 2p, 35% Pt 5d"], [25.5, 17.3, 2, "90% Cl 3s"], [29.4, 79.6, 1, "81% O 2s"], [30.9, 83.2, 1, "85% O 2s"], [65.6, 64.8, 4, "100% Pt 5p", "DFT's"], [67.1, 64.2, 2, "98% Pt 5p", "DFT's"], [112.0, 50.3, 2, "99% Pt 5s", "DFT's"], [525.7, 794.0, 2, "100% O 1s", "DFT's"]], "BEB_cross_section_Å²": {"12 eV": 0.229, "15 eV": 1.4, "20 eV": 3.78, "30 eV": 7.02, "50 eV": 9.78, "70 eV": 10.5, "100 eV": 10.4, "200 eV": 8.53, "500 eV": 5.16, "1000 eV": 3.17}, "its_peak": {"eV": 80, "Å²": 10.5}, "BEB_rate_coefficient_for_Maxwellian_electrons_m³_per_s": {"kT = 2 eV": 2e-16, "kT = 3 eV": 1.8e-15, "kT = 5 eV": 1.3e-14, "kT = 10 eV": 7e-14}, "agreement": "Its first level, at 10.51 eV, is within 1% of ωB97M-V's vertical ionisation energy. Its peak is 13% above that on Hartree–Fock's levels, and its rate at kT = 3 eV is 22% above theirs."}, "in_ωB97M-V": {"dipole_moment_D": 0.83, "mean_polarisability_Å³": 8.3}, "atoms_in_ωB97X-D3(BJ)_Å": "Pt 0.000 0.000 0.000; O 1.554 0.383 0.611; Cl -1.940 0.708 -0.671", "notes_on_the_results": {"doubts": ["The methods disagree on the spin of PtOCl: the quartet is lower in ωB97M-V, by up to 0.03 eV. The relaxed PtOCl is taken as the doublet in every method.", "In ωB97M-V, PtOCl is a mixture of spins (⟨S²⟩ is 0.93, against 0.75 for a pure doublet), and no energy is corrected for that.", "In ωB97M-V, PtOCl⁺ at the neutral's structure is a mixture of spins (⟨S²⟩ is 2.23, against 2.00 for a pure triplet), and no energy is corrected for that."]}, "run_times": ["ωB97X-D3(BJ) relaxations of a neutral species, with its vibrations, and its single points in four functionals and with spin–orbit coupling, and its ions at that structure, its Hartree–Fock orbitals and its dipole in small fields, in PySCF (3 atoms): 611 s on 4 vCPUs (AMD EPYC).", "ωB97X-D3(BJ) single points of a neutral and its cation, with the neutral's Hartree–Fock orbitals and G0W0 levels, in PySCF (3 atoms): 83 s on 4 vCPUs (AMD EPYC)."]}